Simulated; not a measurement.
{"formula": "La4Ag3Sb8", "space_group": "I-42m", "property": "Bader charges", "method": {"name": "r²SCAN+rVV10, with Bader's analysis of the density", "program": "our DFT code", "known_error": "In our tests on over 100 crystals, our DFT code's and VASP's mean charges of an element differed by 0.01 e in the median, and by about 0.3 e at most, in perchlorates, where our DFT code's match a calculation with all the electrons."}, "notes": ["Sites are numbered by element in the order of the structure's list, and are given only where an element's atoms differ by 0.05 e or more.", "A Bader charge is not an oxidation state: in a salt it's usually smaller, and in an alloy it also counts how the atoms share the space.", "Our own script averages the atoms' charges, and gives any maximum of the density on a bond between two like atoms of a non-metal or metalloid to those atoms.", "Electrons between the atoms, as in an electride, count as an atom's unless the density has a maximum there.", "The values leave out spin–orbit coupling."], "structure": {"cell": {"a": 6.272, "c": 21.104}, "sites": [["La", "8i", 0.2477, 0.2477, 0.1269], ["Ag", "2a", 0, 0, 0], ["Ag", "4c", 0, 0.5, 0], ["Sb", "4d", 0, 0.5, 0.25], ["Sb", "4e", 0, 0, 0.2504], ["Sb", "8i", 0.2446, 0.2446, 0.4193]], "relaxed_in": "r²SCAN+rVV10", "starting_structure": "a calculated one, made by putting other elements into a structure from the Materials Project or the Crystallography Open Database and relaxing it with the learned potential PET-OMat"}, "values": {"mean_charges_e": {"La": 1.52, "Ag": -0.25, "Sb": -0.66}, "charges_of_unlike_sites_e": {"Ag1": -0.21, "Ag2": -0.28, "Sb1": -0.55, "Sb2": -0.55, "Sb3": -0.78}, "mean_basin_volumes_Å3": {"La": 23.0, "Ag": 20.9, "Sb": 32.5}}, "ground_state": {"method": "r²SCAN+rVV10", "program": "our DFT code", "energy_above_hull_meV_per_atom": 41, "magnetic_order": "none"}, "run_times": {"this_property": ["Our DFT code, r²SCAN+rVV10 single point with Bader charges (15 atoms, 243 k-points): 24 s on 16 vCPUs (AMD EPYC)."]}}